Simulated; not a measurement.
{"formula": "DyPtSi", "space_group": "Pnma", "property": "relaxed structure and formation energy", "method": {"name": "r²SCAN", "program": "our DFT code", "known_error": "On compounds of trivalent lanthanides with 4f in the core in our tests, it missed measured volumes by 1.5% and five formation enthalpies by 0.1 eV per atom on average. Its competing phases and elements may have used one too. Put on one zero, their energies agreed within 0.13 meV per atom in nine of ten, but about one magnetic run in fifty ended in another state."}, "notes": ["The values with spin–orbit coupling rest on a further run, with no atom moved. All the others leave it out. In our tests on six compounds, our DFT code and VASP differed by 0.01 eV per atom on average in the coupling's effect on the formation energy. The coupling's change in the states at the Fermi level is from a coarse mesh of k-points, which in our tests left it up to 0.06 per eV per atom off.", "The hull is built from a list of measured and predicted phases of these elements, in the same method. Most of those were relaxed by a learned potential and then loosely by DFT, which in a few left the potential's cell as it was.", "The states at the Fermi level are averaged over about 0.1 eV.", "The formation energy is relative to hcp Dy (taken without spin, though weak 5d moments would lower it by about 20 meV per atom), fcc Pt and diamond Si.", "A real form can lie above another if it is made at high pressure or temperature. DFT can also misrank two forms, as r²SCAN puts rutile above anatase, and hcp Co above bcc.", "Dy is calculated as trivalent, with its 4f electrons held in the core, so their moment and levels are left out. Its PAW file is pslibrary's, regenerated with an added f projector that was set by agreement with VASP.", "Holding 4f in the core leaves false steps in formation energy from one lanthanide to the next. The energy above the hull mostly cancels these steps. A frozen 4f shell overstates the lanthanides' contraction. In our r²SCAN tests against measured cells, insulators' volumes were typically 2% too large with Pr or Nd and 1 to 2% too small with Dy to Tm, against 0.5% too large with Y, La or Lu.", "Its values with spin–orbit coupling are our DFT code's without it, plus the changes that VASP finds in r²SCAN, since our DFT code can't add it with our PAW files that hold 4f electrons in the core."], "structure": {"cell": {"a": 7, "b": 4.27, "c": 7.426}, "sites": [["Dy", "4c", -0.0039, 0.25, 0.2011], ["Pt", "4c", 0.1998, 0.25, 0.585], ["Si", "4c", 0.3136, 0.25, 0.9122]], "relaxed_in": "r²SCAN", "before_relaxation": {"source": "a measured one from the Crystallography Open Database", "space_group": "Pnma", "cell": {"a": 6.948, "b": 4.251, "c": 7.419}, "sites": [["Dy", "4c", 0.006, 0.25, 0.1978], ["Pt", "4c", 0.193, 0.25, 0.586], ["Si", "4c", 0.305, 0.25, 0.931]]}}, "values": {"formation_energy_eV_per_atom": -1.3, "energy_above_hull_meV_per_atom": 9, "band_gap_eV": 0.0, "states_at_fermi_level_per_eV_per_atom": 0.41, "unenhanced_sommerfeld_coefficient_mJ_per_K2_per_mol_of_atoms": 0.97, "density_g_per_cm3": 11.54, "volume_Å3_per_atom": 18.5, "magnetic_order_without_4f_moments": "none", "formation_energy_with_spin_orbit_eV_per_atom": -1.28, "band_gap_with_spin_orbit_eV": 0.0, "states_at_fermi_level_with_spin_orbit_per_eV_per_atom": 0.42, "dimensions_of_bonding": 3, "is_polar": false, "nearest_neighbours_Å": {"Pt–Si": 2.49, "Dy–Si": 2.96}, "neighbours": {"Dy": "6 Si at 2.96 to 3.16 Å, 6 Pt at 2.97 to 3.19 Å and 4 Dy (2 at 3.57 and 2 at 3.67 Å)", "Pt": "4 Si (2 at 2.49, 1 at 2.56 and 1 at 2.70 Å) and 6 Dy at 2.97 to 3.19 Å", "Si": "4 Pt (2 at 2.49, 1 at 2.56 and 1 at 2.70 Å) and 6 Dy at 2.96 to 3.16 Å"}, "shortest_distances_of_other_pairs_Å": {"Si–Si": 3.62, "Pt–Pt": 3.74}, "lowest_mixture_of_other_formulas": [{"formula": "Dy3Pt2Si3", "space_group": "Cmcm", "share_of_atoms": 0.533, "formation_energy_eV_per_atom": -1.207, "structure_is_from": "Alexandria"}, {"formula": "Dy2Pt3Si2", "space_group": "Pbam", "share_of_atoms": 0.467, "formation_energy_eV_per_atom": -1.318, "structure_is_by_analogy": true}], "energy_above_that_mixture_meV_per_atom": -41}, "measured": ["Measured at an unlisted temperature: a = 6.948 Å, b = 4.251 Å and c = 7.419 Å (Penc et al., Journal of Alloys and Compounds 299, 79, 2000; COD 1521735). The relaxed volume is 1.3% larger. In the measured cell, the relaxed fractional coordinates put every atom within 0.16 Å of its measured place. One Si atom's nearest Dy in the measured crystal lies at 2.87 Å, and in the relaxed one those two lie 3.09 Å apart. Either the calculation or the measurement may be at fault, since published coordinates are often much less sure than the cell.", "The measured magnetic order is antiferromagnetic, at low temperature (quoted by Gupta and Suresh, arXiv:1408.3238, 2014). The calculation holds the 4f electrons of Dy in the core, and so leaves out their moments.", "The measured Néel temperature is 8.2 K (quoted by Gupta and Suresh, arXiv:1408.3238, 2014). The calculation holds the 4f electrons of Dy in the core, and so leaves out their moments.", "A real order can be non-collinear, or repeat over a longer distance than any of the few arrangements that are calculated.", "Measured: volume 18.26 Å³/atom (diffraction)."], "notes_on_the_results": {"notes": ["DFT reaches this structure both by itself and after a learned potential has taken the relaxation's first steps. No distortion of lower symmetry was looked for, except any that an order of spins or orbitals brings, so the crystal may be unstable against one.", "The crystal lies 9 meV per atom above another structure of this formula, one from Alexandria in space group Imm2. That structure has a formation energy of −1.309 eV per atom and 18.5 Å³ per atom, and is listed with 18 atoms in its primitive cell. On its own mesh of k-points, that structure's gap is zero in r²SCAN.", "The relaxed crystal is itself among the listed phases, one from the Materials Project, and the Materials Project or the COD lists a sample in its space group.", "No lower state came from starting with parallel spins."]}, "run_times": {"relaxation_and_ground_state": ["The learned potential PET-OMat, first guess at the structure, which DFT may not use (12 atoms): 8 s on 4 vCPUs (AMD EPYC).", "Our DFT code, r²SCAN single point, 5 runs (12 atoms): from 12 s (160 k-points, light settings) to 22 s (160 k-points, spin-polarised, light settings) on 4 vCPUs (AMD EPYC), summing to 93 s.", "Our DFT code, r²SCAN single point (12 atoms, 400 k-points): 10 s on 16 vCPUs (AMD EPYC).", "Our DFT code, r²SCAN relaxation, 2 runs (12 atoms): 10 s (168 k-points, 6 steps) and 15 s (400 k-points, 4 steps) on 16 vCPUs (AMD EPYC).", "Our DFT code, r²SCAN relaxation (12 atoms, 72 k-points, 6 steps): 20 s on 4 vCPUs (AMD EPYC).", "Our DFT code, r²SCAN single point with band energies (12 atoms, 224 k-points, bands at 198 k-points): 12 s on 16 vCPUs (AMD EPYC)."]}}